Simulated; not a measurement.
{"formula": "Ba2Pd6AuSb", "space_group": "C2/m", "property": "band gap", "method": {"name": "HSE06, without phonons or spin–orbit coupling, but for the values that name the coupling", "program": "dft", "known_error": "In our tests HSE06 closed several narrow gaps, of up to 0.3 eV, and an optical one of 0.75 eV. A zero can also be false where the real crystal has a lower symmetry."}, "structure": {"cell": {"a": 12.654, "b": 5.586, "c": 8.992, "beta": 133.03}, "sites": [["Ba", "4i", 0.2674, 0, 0.8081], ["Pd", "4i", 0.2483, 0, 0.4025], ["Pd", "8j", 0.0153, 0.2412, 0.2771], ["Au", "2a", 0, 0, 0], ["Sb", "2d", 0, 0.5, 0.5]], "relaxed_in": "r²SCAN", "starting_structure": "a calculated one from the Alexandria database"}, "values": {"band_gap_eV": 0.0, "band_gap_with_spin_orbit_eV": 0.0}, "ground_state": {"method": "r²SCAN", "program": "dft", "energy_above_hull_meV_per_atom": 42, "band_gap_eV": 0.0, "band_gap_with_spin_orbit_eV": 0.0, "magnetic_order": "none"}, "notes_on_the_results": {"notes": ["When HSE06 is made self-consistent with spin–orbit coupling, there is still no gap."]}, "run_times": {"this_property": ["HSE06 single point with band energies (10 atoms, 75 k-points, bands at 11 k-points): 40 s on 16 vCPUs (AMD EPYC).", "r²SCAN+SOC single point with band energies (10 atoms, 144 k-points, with a search for the band edges over many further k-points): 30 s on 16 vCPUs (AMD EPYC).", "HSE06+SOC single point with band energies (10 atoms, 75 k-points, bands at 2 k-points): 2.7 min on 32 vCPUs (AMD EPYC).", "Together these used 1.8 vCPU-hours."]}}